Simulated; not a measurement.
{"formula": "Rb2TbYO4", "space_group": "P-3m1", "property": "point defect", "of": {"defect": "Mg on Y's site"}, "method": {"name": "r²SCAN supercell at one k-point, searched from several starting structures in PBEsol, relaxed in VASP, given its energies by single points in our DFT code, corrected for its size, and set against HSE06's band edges", "program": "VASP 6.6.1 for the supercells' structures, with our DFT code for their energies, our DFT code for the band edges and the permittivity, and pydefect 0.10.1 for the correction", "known_error": "Twenty-four acceptors' levels were 0.26 eV from measured ones on average, and mostly too deep, and localised holes were up to 0.8 eV too deep; formation energies were 0.5 eV off for Schottky and Frenkel pairs, nearly all in halides, and a like calculation of neutral oxygen vacancies was 0.8 eV off. All those tests but the oxygen vacancies' had VASP's energies for the supercells, and not our DFT code's. The cells weren't relaxed again in our DFT code, which would usually change the energies only slightly. A capture's relaxation and emission peak are more sensitive to that."}, "notes": ["Charges from +1 to −1 were calculated, in a supercell of 72 atoms whose images lie 10.5 Å apart. There, at one mean-value k-point, away from Γ, VASP relaxed eleven defect structures with PBEsol, and then, with r²SCAN, the best at each charge that the defect held. A relaxation stops, often at its first step in the second functional, once it is predicted to gain under 4 meV more in the first or 8 meV in the second, and that gain is counted. One that runs out of steps may have up to 50 meV left. The size correction (after Kumagai and Oba) uses a static permittivity of 9.9 to 15.9 by axis.", "Aligned by the mean electrostatic potential, HSE06's valence-band top lies 0.73 eV below r²SCAN's, and its conduction-band bottom 0.26 eV above r²SCAN's, whose gap is 4.32 eV with the supercell's settings. The 4f electrons of Tb are held in the core, so any band edge, level or trapping that they would bring is left out. Unless it is said below, a deep level stays put while those edges move, so its depth changes by that edge's shift.", "The competing phases have Tb only as trivalent, so a real phase with another valence could raise the defect's least cost.", "A real Tb ion may take a hole itself, and turn tetravalent, so a state or level that has holes on other atoms may not be real.", "This Mg has no valence electron left to give once the defect's charge is −1, so at +1 the further holes are on the host's atoms. Only the nearest neighbours are listed, so longer bonds may be left out. HSE06 often makes so wide a gap too narrow, by a few tenths of an eV or, in the widest, by over 2 eV, so levels may lie further from one edge or both than is given, and one just inside the true gap may be missed. The edges' error also passes into the formation energies of charged states, and of those with a shallow or localised carrier.", "The remaining notes are on the crystal's structure and ground state.", "Tb is calculated as trivalent, with its 4f electrons held in the core, so their moment and levels are left out. Its PAW file is pslibrary's, regenerated with an added f projector that was set by agreement with VASP.", "Tb's filled 4f level can really lie above the anions' bands, and narrow the gap greatly.", "The gap in r²SCAN is usually too narrow, unless a real 4f level lies inside it."], "values": {"host_band_gap_eV": 5.31, "stable_charges": [1, 0, -1], "transition_levels": [{"charges": "+1/0", "above_valence_band_eV": null, "below_conduction_band_eV": null}, {"charges": "0/-1", "above_valence_band_eV": 1.31, "below_conduction_band_eV": 4.0, "kind": "hole localised at the defect"}], "formation_energy_with_fermi_level_at_valence_band_top_eV": {"+1": null, "0": 1.82, "-1": 3.12}, "formation_energy_with_fermi_level_in_mid_gap_eV": 0.47, "growth_for_these_energies": {"favours_the_defect": "most", "chemical_potentials_from_elements_at_0_K_eV": {"Mg": -4.85, "Y": -8.48}, "in_equilibrium_with": ["solid RbTbO₂ (structure by analogy)", "solid MgO from the Materials Project", "solid Rb₂O₂ from the Materials Project"]}, "unpaired_electrons": {"+1": null, "0": 1, "-1": 0}, "capture_of_a_carrier": {"charge_before": 0, "captures": "electron", "zero_phonon_line_eV": 4.0, "relaxation_energy_eV": 1.19, "mean_phonon_energy_meV": 46, "huang_rhys_factor": 26.1, "classical_barrier_to_nonradiative_capture_eV": 1.65, "emission_peak_if_radiative_eV": 2.81, "emission_width_at_300_K_eV": 0.65}}, "structure": {"cell": {"a": 3.489, "c": 13.017}, "sites": [["Rb", "2d", "1/3", "2/3", 0.2505], ["Tb", "1a", 0, 0, 0], ["Y", "1b", 0, 0, 0.5], ["O", "2d", "1/3", "2/3", 0.5877], ["O", "2d", "1/3", "2/3", 0.9112]], "relaxed_in": "r²SCAN", "starting_structure": "a calculated one from the Open Quantum Materials Database"}, "ground_state": {"method": "r²SCAN", "program": "our DFT code", "energy_above_hull_meV_per_atom": 0, "magnetic_order_without_4f_moments": "none"}, "notes_on_the_results": {"notes": ["The formation energies and levels are from single points in our DFT code with r²SCAN, at the same k-point, on the structures that VASP relaxed: the perfect cell's and the defect's at charges of +1, 0 and −1, and also as the trapped hole distorts it. The elements' energies are our DFT code's too, as the chemical potentials are. The structures, the spins, the orbitals that decide which states count and the relaxation that follows a capture are VASP's. So are r²SCAN's own gap and band edges above, and the energy by which the perfect crystal traps a carrier, which therefore compares only roughly with the energies here. Our DFT code holds the 4f electrons of Tb in the core too, with an f projector that was set by agreement with VASP.", "The level (+1/0) isn't settled, since if the localised hole comes out too deep, it comes out too near the valence band. At the level (0/−1) the hole is localised on a pair of O that were 3.05 Å apart. Its energy is taken from the orbital that it empties, in the distorted cell with that orbital filled, since r²SCAN would spread it out, and moves with the valence-band top from r²SCAN to HSE06.", "At a charge of −1, it has 6 O at 2.30 to 2.35 Å, where Y had 6 O at 2.32 Å. At a charge of +1, it has 6 O at 2.04 to 2.44 Å, where Y had 6 O at 2.32 Å, and lies 0.4 Å off the site, and 2 O atoms have moved 0.8 Å towards the defect's site, and two O have formed a bond of 1.56 Å. At a charge of 0 the defect has the localised hole. It is shared by two O, which close from 3.05 to 2.60 Å and hold 42% of its orbital each.", "At a charge of 0 the defect can capture an electron from the conduction-band bottom, which frees 4.00 eV. The atoms then move, by 2.8 amu^½ Å in mass-weighted distance, and give 1.19 eV to phonons, so the emission peaks at 2.81 eV. Of that relaxation, 0.36 eV is the correction for the cell's size, mostly for the ions' polarisation beyond it. The motion and its forces are only those within the cell. By the forces that set off that motion, the phonons' mean energy is 46 meV, and so the Huang–Rhys factor is 26. That makes the band 0.55 eV wide at half its height in the cold, and 0.65 eV at 300 K. The two states' parabolas cross 1.7 eV up, which is the classical barrier to capture without light. Any error in HSE06's gap passes into these energies. Stiff modes rule the phonons' mean energy, so the Huang–Rhys factor is a lower bound. In our tests in GaN, this method's emission peaks were 0.15 to 0.9 eV too low.", "By this method a hole also traps itself in the perfect crystal, by 0.50 eV, so no more than the rest of its depth binds it to the defect.", "O₂ is taken as no richer than at 1000 K and 1 bar, and all else is at 0 K. With the Fermi level less than 2.18 eV below the conduction-band bottom its energy is below zero, so it would form until it had pushed the Fermi level back.", "With two or more holes, this defect may have a lower structure than the search found, since two O atoms can then bond, and not every pair was tried. So the values that this is likeliest to change aren't given, and the others are for the structures that were found."]}, "run_times": {"this_property": ["Our DFT code, r²SCAN single point (8 atoms, 98 k-points): 7 s on 4 vCPUs (Intel Xeon).", "Our DFT code, HSE06 single point with band energies (8 atoms, 54 k-points, bands at 2 k-points): 17 s on 16 vCPUs (AMD EPYC).", "Our DFT code, r²SCAN single point with band energies (8 atoms, 225 k-points, bands at 4 k-points): 11 s on 4 vCPUs (Intel Xeon).", "Our DFT code, r²SCAN DFPT Γ-point phonons, permittivity and Born charges with their ground state (8 atoms, 98 k-points, 128-point k-mesh for the field's response in a reduced basis, 576-point k-mesh for the sum of the electric susceptibility): 57 s on 16 vCPUs (AMD EPYC).", "pydefect, finite-size charge corrections, 19 runs: 2 to 5 s each on 4 vCPUs, summing to 50 s.", "Our DFT code, r²SCAN single point, 5 runs (72 atoms, 1 k-point): from 8 s to 40 s (spin-polarised) on 16 vCPUs (Intel Xeon), summing to 1.7 min.", "Our DFT code, r²SCAN single point with band energies (8 atoms, 225 k-points, bands at 19 k-points): 6 s on 16 vCPUs (Intel Xeon).", "Its runs, timed or not, include those on the perfect crystal, and any on an element, but not those behind its hull of competing phases."]}}